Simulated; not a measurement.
{"formula": "Ru2Zn2P", "space_group": "P4/mbm", "property": "Mössbauer parameters", "of": {"nucleus": "99Ru"}, "method": {"name": "r²SCAN", "program": "dft", "known_error": "In our tests its isomer shifts missed 11 measured ones by 0.06 mm/s on average, of a range of 1.9."}, "notes": ["The parameters are for atoms at rest. Velocities are for the γ ray of 89.4 keV. The coupling is eQVzz, for the excited level's tabulated quadrupole moment Q of +231 mb (Stone, IAEA, INDC(NDS)-0833, 2021).", "The isomer shift is against Ru metal, from the density at the nucleus by a straight line that is fitted to the measured shifts of 11 sites. Four of those are complex ions, which we calculated in salts of our own choice. We haven't compared this nucleus's calculated couplings with measured ones."], "structure": {"cell": {"a": 5.951, "c": 4.067}, "sites": [["Ru", "4g", 0.1585, 0.6585, 0], ["Zn", "4h", 0.3498, 0.8498, 0.5], ["P", "2a", 0, 0, 0]], "relaxed_in": "r²SCAN", "starting_structure": "a calculated one from the Alexandria database"}, "values": {"sites": {"Ru": {"isomer_shift_mm_per_s": -0.47, "quadrupole_coupling_mm_per_s": -0.29, "Vzz_1e21_V_per_m2": -3.75, "asymmetry": 0.3, "Vzz_axis": "at right angles to c"}}}, "ground_state": {"method": "r²SCAN", "program": "dft", "energy_above_hull_meV_per_atom": 63, "magnetic_order": "none"}, "notes_on_the_results": {"notes": ["By Löwdin's projections, Ru's d orbitals hold 7.78 electrons, and dxy + dx²−y² − (dxz + dyz)/2 − dz² is +0.02, with z along the axis of Vzz. These counts move charge from anions to cations, so they compare only between sites with like neighbours, and to about 0.03 electron. A positive imbalance makes Vzz more positive, but uneven p orbitals, which aren't counted, often outweigh it."]}, "run_times": {"this_property": ["r²SCAN single point with electric field gradients (10 atoms, 2,816 k-points): 16 s on 16 vCPUs (AMD EPYC).", "r²SCAN single point with electric field gradients (10 atoms, 1,296 k-points): 27 s on 4 vCPUs (AMD EPYC).", "r²SCAN single point (10 atoms, 588 k-points): 20 s on 4 vCPUs (AMD EPYC).", "Together these used 7.4 vCPU-minutes."]}}